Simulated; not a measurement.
{"formula": "Ag2GaAlO4", "space_group": "P-3m1", "property": "point defect", "of": {"defect": "Si on Ga's site"}, "method": {"name": "DD-RSH-CAM supercell at one k-point, with the atoms held where r²SCAN left them after a search in PBEsol, and corrected for its size", "program": "VASP 6.6.1, with our DFT code for the band gap and the permittivities, and pydefect 0.10.1 for the correction", "known_error": "Seventeen donors' levels were 0.19 eV from measured ones on average, but the six deeper than 0.1 eV were 0.4 off and the worst 1.7."}, "notes": ["Charges from +1 to −1 were calculated, in a supercell of 96 atoms whose images lie 10.2 Å apart. There, at one mean-value k-point, away from Γ, VASP relaxed nine defect structures with PBEsol, and then, with r²SCAN, the best at each charge that the defect held. A relaxation stops, often at its first step in the second functional, once it is predicted to gain under 4 meV more in the first or 8 meV in the second, and that gain is counted. One that runs out of steps may have up to 50 meV left. The size correction (after Kumagai and Oba) uses a static permittivity of 8.2 to 11.4 by axis.", "Only the nearest neighbours are listed, so longer bonds may be left out.", "The remaining notes are on the crystal's structure and ground state.", "r²SCAN puts Cu's and Ag's filled d levels too high, so such a compound's gap is typically 0.8 to 1.5 eV too narrow, and can close."], "caution": "Some of these results are doubtful; see the notes after them.", "structure": {"cell": {"a": 2.931, "c": 12.349}, "sites": [["Ag", "2d", "1/3", "2/3", 0.253], ["Ga", "1a", 0, 0, 0], ["Al", "1b", 0, 0, 0.5], ["O", "2d", "1/3", "2/3", 0.0827], ["O", "2d", "1/3", "2/3", 0.4238]], "relaxed_in": "r²SCAN", "starting_structure": "a calculated one from the Open Quantum Materials Database"}, "values": {"host_band_gap_eV": 3.07, "stable_charges": [1, 0], "transition_levels": [{"charges": "+1/0", "above_valence_band_eV": 3.02, "below_conduction_band_eV": 0.06, "kind": "shallow donor"}]}, "ground_state": {"method": "r²SCAN", "program": "our DFT code", "energy_above_hull_meV_per_atom": 8, "magnetic_order": "none"}, "notes_on_the_results": {"notes": ["VASP then ran DD-RSH-CAM on two of the defect's structures and on the perfect cell, with the atoms held. Those are the states that were stable in r²SCAN or might become so, and the hybrid hasn't tested any other charge. The valence-band top is the perfect cell's highest level, moved by r²SCAN's step from its k-point to the true top, and the gap of 3.1 eV is DD-RSH-CAM's by our DFT code. DD-RSH-CAM's share of exact exchange falls from 100% at short range to 18% at long range, which is the inverse of the crystal's electronic permittivity, and is half way between at 0.3 Å.", "As the Fermi level rises through the gap, the defect's charge goes from +1 to 0. (+1/0) is shallow: no deeper state of its electron was found, and a hydrogen-like model with a calculated band mass of 0.42 free-electron masses binds it by roughly 0.055 eV. No negative state was found to be stable in the gap.", "Counting from the valence-band top, the study from r²SCAN's energies, in HSE06's gap of 2.4 eV, has (+1/0) shallow, about 0.055 eV from the conduction-band bottom by a hydrogen-like model.", "At a charge of +1, it has 6 O at 1.81 Å, where Ga had 6 O at 1.98 Å.", "In DD-RSH-CAM some of the charge is in a band at a charge of 0, so that state is left out.", "At a charge of −1 the extra electrons spread widely from each of the search's usual starting structures that settled in PBEsol, whose conduction band lies too low. So three distorted starting structures were relaxed again at a k-point where that band lies 0.68 eV higher. None gave a settled structure with those electrons localised in the gap. A DX centre isn't ruled out.", "These further numbers aren't settled. A state at a charge of 0 isn't counted, since some of the charge is in a band. If it is counted, then by DD-RSH-CAM's own states, at +1 and 0, (+1/0) lies 0.07 eV below the conduction-band bottom. The energy of so spread an electron depends on the cell. At its one k-point, the perfect crystal's lowest empty level lies 0.57 eV above the conduction-band bottom, and the electron gains up to 0.32 eV by exchange with itself.", "A shallow level's depth isn't the hybrid's own, since the model takes its mass and permittivity from the study in r²SCAN. In our tests on nine oxides of Zn, Cd or main-group metals, DD-RSH-CAM's gap was always wider than the measured one, by 0.7 eV on average. So this gap may be too wide, and levels may lie nearer one edge or both than is given."]}, "run_times": {"this_property": ["Our DFT code, r²SCAN DFPT permittivity and Born charges with their ground state (8 atoms, 225 k-points, further k-points of its own for the field's response): 8 s on 16 vCPUs (AMD EPYC).", "Our DFT code, RPA@r²SCAN dielectric matrix at one q-point with its ground state (8 atoms, 9 k-points, 825 empty bands, 150 eV screening cutoff): 5 s on 4 vCPUs (AMD EPYC).", "Our DFT code, DD-RSH-CAM single point (8 atoms, 225 k-points): 31 s on 16 vCPUs (AMD EPYC).", "Our DFT code, DD-RSH-CAM's screened stand-in single point with band energies (8 atoms, 225 k-points, bands at 3 k-points): 51 s on 16 vCPUs (AMD EPYC).", "Our DFT code, r²SCAN single point (8 atoms, 128 k-points): 5 s on 4 vCPUs (AMD EPYC).", "Our DFT code, HSE06 single point with band energies (8 atoms, 225 k-points, bands at 3 k-points): 62 s on 16 vCPUs (AMD EPYC).", "Our DFT code, r²SCAN single point with band energies (8 atoms, 225 k-points, bands at 4 k-points): 7 s on 4 vCPUs (AMD EPYC).", "Our DFT code, r²SCAN DFPT Γ-point phonons, permittivity and Born charges with their ground state (8 atoms, 225 k-points, further k-points of its own for the field's response): 18 s on 16 vCPUs (AMD EPYC).", "pydefect, finite-size charge corrections, 9 runs: 2 to 4 s each on 4 vCPUs, summing to 26 s.", "Its runs, timed or not, include those on the perfect crystal, and the semilocal search for the defect's structures."]}}